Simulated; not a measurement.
{"formula": "C2H3CuN4S", "space_group": "P2_1/c", "property": "surface energy and band edges", "of": {"face": "(1 0 0)", "termination": "H (out of CH), with C (out of CH) at 0.98 Å and 2 H at 1.10 Å beneath it as cut"}, "method": {"name": "r²SCAN+rVV10 on a slab, with HSE06 for the band edges that are marked so", "program": "dft", "known_error": "In our tests on ten faces, ionisation energies were on average 0.4 eV off in HSE06 and 0.8 in r²SCAN, and up to 1.1 and 1.7 too low (MgO), and seven faces' affinities 0.3 and 0.4 eV off on average, and up to 0.9 and 1.2; the surface energy is untested."}, "notes": ["Layers, chains or molecules can stay where the learned potential left them, with forces under the limit, so the outer atoms' moves are unsure.", "The cut isn't flat, but goes round some atoms.", "The cut breaks no bond between nearest neighbours.", "The slab is bare and stoichiometric. A learned potential (PET-OMat) chose its cut and starting positions, from which r²SCAN+rVV10 relaxed it, with its middle held. A reconstruction may have been missed.", "The remaining notes are on the crystal's structure and ground state.", "r²SCAN+rVV10 puts Cu's and Ag's filled d levels too high, so such a compound's gap is typically 0.6 to 1.1 eV too narrow, and can close."], "values": {"surface_energy_J_per_m2": 0.17, "cleavage_energy_meV_per_A2": 21.8, "ionisation_energy_eV": 3.46, "electron_affinity_eV": 1.21, "ionisation_energy_hse06_eV": 4.22, "electron_affinity_hse06_eV": 0.7, "gap_at_face_eV": 2.25, "tensile_surface_stress_averaged_over_directions_N_per_m": 0.2, "outer_atoms_move_out_from_slab_middle_A": {"H": 0.03}}, "structure": {"cell": {"a": 8.516, "b": 4.867, "c": 11.864, "beta": 113.51}, "sites": [["Cu", "4e", 0.0162, 0.0057, 0.3436], ["C", "4e", 0.2009, 0.498, 0.6498], ["C", "4e", 0.4381, 0.2397, 0.6164], ["N", "4e", 0.1067, 0.7169, 0.5932], ["N", "4e", 0.1546, 0.7161, 0.0005], ["N", "4e", 0.274, 0.6232, 0.4986], ["N", "4e", 0.3054, 0.0551, 0.091], ["H", "4e", 0.42, 0.1361, 0.5309], ["H", "4e", 0.4251, 0.0945, 0.6817], ["H", "4e", 0.4364, 0.662, 0.3468], ["S", "4e", 0.1938, 0.1953, 0.2693]], "relaxed_in": "r²SCAN+rVV10", "starting_structure": "a measured one from the Crystallography Open Database", "slab": {"atoms": 132, "thickness_A": 23.4, "surface_cell": {"a": 4.87, "b": 11.86, "gamma": 90.0}}}, "ground_state": {"method": "r²SCAN+rVV10", "program": "dft", "energy_above_hull_meV_per_atom": 286, "magnetic_order": "none"}, "notes_on_the_results": {"notes": ["The remaining notes are on the crystal's structure and ground state.", "Its volume ends 6% smaller than in the measured structure from which it began. The calculation leaves out thermal and zero-point expansion."]}, "run_times": {"this_property": ["The learned potential PET-OMat, first guess at the structure, which DFT may not use (44 atoms): 18 s on 4 vCPUs (AMD EPYC).", "The learned potential PET-OMat, screening and relaxations of candidate slabs, 4 runs: from 3.1 min (at most 128 atoms, 1 face) to 19 min (at most 200 atoms, 8 faces) on 16 vCPUs (AMD EPYC), summing to 34 min.", "r²SCAN+rVV10 relaxation in a fixed cell, 6 runs (cell with vacuum): from 17 s (44 atoms, 8 k-points, 9 steps) to 1.7 min (132 atoms, 4 k-points, 11 steps) on 16 vCPUs, summing to 6.1 min.", "r²SCAN+rVV10 single point, 12 runs: from 12 s (44 atoms, 45 k-points) to 84 s (132 atoms, 10 k-points, cell with vacuum) on 16 vCPUs, summing to 5.8 min.", "r²SCAN+rVV10 single point with band energies, 5 runs: from 8 s (44 atoms, 18 k-points, bands at 1 k-point) to 1.9 min (132 atoms, 10 k-points, bands at 18 k-points, cell with vacuum) on 16 vCPUs, summing to 4.5 min.", "HSE06 single point with band energies (44 atoms, 30 k-points, bands at 4 k-points): 2.0 min on 16 vCPUs (Intel Xeon).", "HSE06 single point, 3 runs (cell with vacuum): from 52 s (44 atoms, 6 k-points) to 7.2 min (88 atoms, 6 k-points) on 16 vCPUs, summing to 9.2 min.", "Together these used 17 vCPU-hours.", "These runs were for 3 cuts of its faces together."]}}